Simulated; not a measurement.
{"formula": "Cs2USe2Br2", "space_group": "I4/mmm", "property": "magnetic ground state among collinear orders", "method": {"name": "r²SCAN+rVV10", "program": "dft", "known_error": "On compounds of Ce, Yb and the actinides in our tests, it told rightly whether a magnet has a net moment or is an antiferromagnet in 29 of 41, and gave moments to 30 of 43 that have no magnetic order. Its competing phases and elements may have used any of our builds. Put on one zero, their energies agreed within 0.13 meV per atom in nine of ten, but about one magnetic run in fifty ended in another state."}, "notes": ["The moments are spins alone, and a site's is that within a sphere whose radius is about 0.4 of its atom's shortest bond.", "The values with spin–orbit coupling rest on a further run, with no atom moved and the spins started along c. All the others leave it out. A small change in an actinide's spin doesn't show that the coupling matters little.", "A partly filled 5f shell has several states in r²SCAN, and a calculation can end in one that is up to 0.1 eV per atom above the lowest, with another gap and another ranking of the magnetic orders.", "The moments on uranium are the spins alone, without the orbital moment, which opposes the spin and is usually as large or larger. The real moments on uranium, and their order, may be quite different, or they may vanish.", "The fillings of the 5f orbitals in these states weren't compared, so some of the difference between them may not be a coupling of the spins.", "r²SCAN puts the filled 5f levels of uranium too high and the empty ones too low, so the real gap may be much wider than r²SCAN's."], "caution": "Some of these results are doubtful; see the notes after them.", "structure": {"cell": {"a": 5.521, "c": 18.115}, "sites": [["Cs", "4e", 0, 0, 0.3605], ["U", "2a", 0, 0, 0], ["Se", "4c", 0, 0.5, 0], ["Br", "4e", 0, 0, 0.1612]], "relaxed_in": "r²SCAN+rVV10", "starting_structure": "a calculated one from the Alexandria database"}, "values": {"magnetic_order": "antiferromagnetic", "kind_of_order_is_decided_in_this_method": true, "net_moment_μB_per_formula_unit": 0.0, "site_moments_μB": {"U": [2.01, -2.01]}, "with_spin_orbit": {"sizes_of_spin_moments_μB": {"U": 1.83}}, "without_it_on_the_same_k_points": {"sizes_of_spin_moments_μB": {"U": 2.01}}, "list_of_orders": [{"order": "the ground state's order (spins opposed in all of the U–U pairs at 5.51 Å and half at 9.89 Å)", "energy_meV_per_magnetic_atom": -88}, {"order": "spins opposed in half of the U–U pairs at 5.51 Å and half at 9.89 Å", "energy_meV_per_magnetic_atom": -79}, {"order": "parallel spins", "energy_meV_per_magnetic_atom": 0}, {"order": "spins opposed in none of the U–U pairs at 5.51 Å and all at 9.89 Å", "energy_meV_per_magnetic_atom": 0.2}]}, "ground_state": {"method": "r²SCAN+rVV10", "program": "dft", "energy_above_hull_meV_per_atom": 48}, "notes_on_the_results": {"notes": ["By their coarse meshes of k-points, the list's energies can be several meV off.", "Spins are opposed in all of the U–U pairs at 5.52 Å and in none at 7.81 Å. The spins form alternating (110) layers, 3.9 Å apart. The pairs that Se bridges at over 140° are U–Se–U at 5.52 Å (180°), all opposed.", "This is the lowest state found from five collinear starts. The list's distances and energies, per U, are from rougher runs with fewer k-points, on the structure relaxed from parallel spins. With the two compared states relaxed and with the full k-points, this state lies 90 meV per U below parallel spins. The list leaves out the state without moments, which lies at +1303. In the list, the states at 0 and +0.2 are metals."]}}